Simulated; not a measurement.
{"formula": "SrPd2Zn3", "space_group": "P6/mmm", "property": "Bader charges", "method": {"name": "r²SCAN, with Bader's analysis of the density", "program": "our DFT code", "known_error": "In our tests on over 100 crystals, our DFT code's and VASP's mean charges of an element differed by 0.01 e in the median, and by about 0.3 e at most, in perchlorates, where our DFT code's match a calculation with all the electrons."}, "notes": ["A Bader charge is not an oxidation state: in a salt it's usually smaller, and in an alloy it also counts how the atoms share the space.", "Our own script averages the atoms' charges, and gives any maximum of the density on a bond between two like atoms of a non-metal or metalloid to those atoms.", "Electrons between the atoms, as in an electride, count as an atom's unless the density has a maximum there."], "structure": {"cell": {"a": 5.535, "c": 4.143}, "sites": [["Sr", "1a", 0, 0, 0], ["Pd", "2c", "1/3", "2/3", 0], ["Zn", "3g", 0.5, 0, 0.5]], "relaxed_in": "r²SCAN", "starting_structure": "a calculated one from the Open Quantum Materials Database"}, "values": {"mean_charges_e": {"Sr": 1.36, "Pd": -0.77, "Zn": 0.06}, "mean_basin_volumes_Å3": {"Sr": 18.8, "Pd": 20.7, "Zn": 16.6}}, "ground_state": {"method": "r²SCAN", "program": "our DFT code", "energy_above_hull_meV_per_atom": 0, "magnetic_order": "none"}, "run_times": {"this_property": ["Our DFT code, r²SCAN single point with Bader charges (6 atoms, 972 k-points): 18 s on 4 vCPUs (AMD EPYC)."]}}